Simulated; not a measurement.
{"formula": "KTaSe3", "space_group": "P6_3mc", "property": "plasma frequency and Fermi velocity", "method": {"name": "r²SCAN+rVV10", "program": "The DFT code and BoltzTraP2 26.3.1", "known_error": "In our tests on 28 metals, its plasma frequencies missed the measured ones by 13% in the median and were mostly too high, most of all in the magnets Fe and FeSn, at 1.7 and 2.6 times the measured."}, "notes": ["BoltzTraP2 interpolated the bands from 15880 irreducible k-points. The sums over the Fermi surface are at 300 K, without spin–orbit coupling. The plasma frequency is Drude's, unscreened. All electrons are taken to have one mean free path λ, which isn't calculated. Correlations that make electrons heavier are left out."], "caution": "Some of these results are doubtful; see the notes after them.", "values": {"plasma_frequency_eV": 0.84, "rms_fermi_velocity_1e5_m_per_s": 2.49, "resistivity_times_mean_free_path_1e-16_ohm_m2": 184, "lowest_plasma_frequency_eV": 0.72, "highest_plasma_frequency_eV": 0.89, "resistivity_times_mean_free_path_along_best_axis_1e-16_ohm_m2": 160, "resistivity_times_mean_free_path_along_worst_axis_1e-16_ohm_m2": 263}, "structure": {"cell": {"a": 7.238, "c": 6.094}, "sites": [["K", "2b", "1/3", "2/3", 0], ["Ta", "2a", 0, 0, 0.201], ["Se", "6c", 0.167, 0.833, 0.4899]], "relaxed_in": "r²SCAN+rVV10", "starting_structure": "a calculated one, made by putting other elements into a structure from the Materials Project or the Crystallography Open Database and relaxing it with the learned potential PET-OMat"}, "ground_state": {"method": "r²SCAN+rVV10", "program": "dft", "energy_above_hull_meV_per_atom": 21, "magnetic_order": "none"}, "notes_on_the_results": {"notes": ["The plasma frequency is 0.89 eV in the ab plane and 0.72 along c, with a root mean square of 0.84. On their own k-mesh, these sums have 0.12 states per eV and atom at the Fermi level.", "The resistivity times λ is 160 × 10⁻¹⁶ Ω m² in the ab plane and 263 along c, with a harmonic mean of 184.", "In this method it has few carriers, whose number rests on a slight overlap of the bands, so these figures are only rough.", "The remaining notes are on the crystal's structure and ground state.", "The crystal lies 21 meV per atom above another structure of this formula, one from our own calculations in space group Pnma.", "The ground state's bands, in r²SCAN+rVV10, touch or overlap only slightly, and that functional can close a real gap."]}, "run_times": {"this_property": ["r²SCAN+rVV10 single point with band energies, 7 runs (10 atoms, 252 k-points): from 24 s (bands at 72 k-points) to 2.0 min (bands at 444 k-points) on 4 vCPUs, summing to 6.3 min.", "r²SCAN+rVV10 single point with band energies, 8 runs (10 atoms, 252 k-points): from 4 s (bands at 320 k-points) to 6 s (bands at 1,765 k-points) on one H100 GPU, summing to 39 s.", "r²SCAN+rVV10 single point with band energies, 12 runs (10 atoms, 252 k-points): from 17 s (bands at 320 k-points) to 2.2 min (bands at 1,883 k-points) on 16 vCPUs, summing to 18 min.", "BoltzTraP2, band interpolation and Boltzmann transport, 6 runs (10 atoms, 4 bands): from 2 s (72 irreducible k-points) to 66 s (2,794 irreducible k-points) on 4 vCPUs (Intel Xeon), summing to 88 s.", "BoltzTraP2, band interpolation and Boltzmann transport, 2 runs (10 atoms, 4 bands): 5.4 min (7,533 irreducible k-points) and 29 min (15,880 irreducible k-points) on 32 vCPUs.", "Together these used 24 vCPU-hours and 39 s of an H100."]}}